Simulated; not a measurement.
{"formula": "Np2Pu3NbN6", "space_group": "C2/m", "property": "relaxed structure and formation energy", "method": {"name": "r²SCAN", "program": "dft", "known_error": "On compounds of Pa to Cm in our tests, with or without rVV10, it missed over 50 measured formation enthalpies by 0.07 to 0.08 eV per atom and 147 volumes by 2.2% on average."}, "notes": ["A learned potential took the relaxation's first steps, and DFT finished it. No distortion of lower symmetry was looked for, except any that an order of spins or orbitals brings, so the crystal may be unstable against one.", "The values with spin–orbit coupling rest on a further run, with no atom moved and the spins started along c. All the others leave it out. With Pa to Cm we haven't tested the coupling's effect on the formation energy against measurement, and it can differ much between functionals and between programs.", "The hull is built from a list of measured and predicted phases of these elements, in the same method. Most of those were relaxed by a learned potential and then loosely by DFT, which in a few left the potential's cell as it was.", "In our tests the cohesive energies of 22 transition metals missed by 0.4 eV per atom on average, and a compound carries its elements' errors in proportion.", "In our tests the cohesive energies of Th to Cm missed by up to 1 eV per atom.", "The density takes Pu's mass number as 244.", "The states at the Fermi level are averaged over about 0.1 eV.", "A label such as Pu1 counts that element's sites, in the structure's order.", "Our list of phases has no other structure of this formula, so none was compared.", "A partly filled 5f shell has several states in r²SCAN, and a calculation can end in one that is up to 0.1 eV per atom above the lowest, with another gap and another ranking of the magnetic orders. In our tests, r²SCAN's volumes for metals with moments on uranium, plutonium or americium ran from 6% too small to 15% too large.", "The moments on neptunium and plutonium are the spins alone, without the orbital moment, which opposes the spin and is usually as large or larger. The real moments on neptunium and plutonium, and their order, may be quite different, and in many such metals they vanish. With five 5f electrons plutonium's real moment is about 1 μB at most, and with six it is zero, so a larger spin here doesn't mean a larger real moment.", "Neptunium and plutonium have no stable isotopes, so this crystal is radioactive.", "DFT can miss strong correlation in the 5f bands of neptunium and plutonium, so the real states at the Fermi level may be quite different.", "r²SCAN can give a metal moments that are too large, or that the real one lacks, and can choose the wrong order."], "structure": {"cell": {"a": 5.923, "b": 10.247, "c": 5.947, "beta": 109.22}, "sites": [["Np", "4g", 0, 0.1661, 0], ["Pu", "2c", 0, 0, 0.5], ["Pu", "4h", 0, 0.3336, 0.5], ["Nb", "2b", 0, 0.5, 0], ["N", "4i", 0.2657, 0, 0.2301], ["N", "8j", 0.2298, 0.3442, 0.2237]], "relaxed_in": "r²SCAN", "before_relaxation": {"source": "a calculated one from the Alexandria database", "space_group": "C2/m", "cell": {"a": 5.876, "b": 10.184, "c": 5.901, "beta": 109.29}, "sites": [["Np", "4g", 0, 0.1672, 0], ["Pu", "2c", 0, 0, 0.5], ["Pu", "4h", 0, 0.3368, 0.5], ["Nb", "2b", 0, 0.5, 0], ["N", "4i", 0.2512, 0, 0.2353], ["N", "8j", 0.2416, 0.3365, 0.2354]]}}, "values": {"formation_energy_eV_per_atom": -1.552, "energy_above_hull_meV_per_atom": 10, "cohesive_energy_eV_per_atom": 6.02, "band_gap_eV": 0.0, "states_at_fermi_level_per_eV_per_atom": 0.44, "unenhanced_sommerfeld_coefficient_mJ_per_K2_per_mol_of_atoms": 1.03, "density_g_per_cm3": 13.48, "volume_Å3_per_atom": 14.2, "magnetic_order": "antiferromagnetic", "kind_of_order_is_decided_in_this_method": true, "net_moment_μB_per_formula_unit": 0.0, "formation_energy_with_spin_orbit_eV_per_atom": -1.562, "band_gap_with_spin_orbit_eV": 0.0, "states_at_fermi_level_with_spin_orbit_per_eV_per_atom": 0.45, "dimensions_of_bonding": 3, "is_polar": false, "nearest_neighbours_Å": {"Nb–N": 2.23, "Np–N": 2.4, "Pu–N": 2.44}, "neighbours": {"Np": "6 N (4 at 2.40 and 2 at 2.41 Å), 3 Np (1 at 3.40 and 2 at 3.42 Å), 3 Nb at 3.42 Å and 6 Pu (4 at 3.43 and 2 at 3.44 Å) [NpN₆ octahedron, angles 81 to 95°]", "Pu1": "6 N (4 at 2.47 and 2 at 2.59 Å), 6 Pu at 3.42 Å, 4 Np at 3.43 Å and 2 Nb at 3.44 Å [PuN₆ octahedron, angles 81 to 99°]", "Pu2": "6 N (2 at 2.44, 2 at 2.46 and 2 at 2.62 Å), 6 Pu (1 at 3.41 and 5 at 3.42 Å), 2 Nb at 3.43 Å and 4 Np (2 at 3.43 and 2 at 3.44 Å) [PuN₆ octahedron, angles 81 to 95°]", "Nb": "6 N (4 at 2.23 and 2 at 2.25 Å), 6 Np at 3.42 Å and 6 Pu (4 at 3.43 and 2 at 3.44 Å) [NbN₆ octahedron]", "N1": "1 Nb at 2.25 Å, 2 Np at 2.41 Å and 3 Pu (2 at 2.44 and 1 at 2.59 Å)", "N2": "1 Nb at 2.23 Å, 2 Np at 2.40 Å and 3 Pu (1 at 2.46, 1 at 2.47 and 1 at 2.62 Å)"}, "lowest_mixture_of_other_formulas": [{"formula": "NpPuN2", "space_group": "R-3m", "share_of_atoms": 0.667, "formation_energy_eV_per_atom": -1.587, "structure_is_by_analogy": true}, {"formula": "PuNbN2", "space_group": "Pnma", "share_of_atoms": 0.333, "formation_energy_eV_per_atom": -1.511, "structure_is_by_analogy": true}], "energy_above_that_mixture_meV_per_atom": 10}, "notes_on_the_results": {"notes": ["Through its 6 N, Np shares edges with 3 Np, 6 Pu and 3 Nb, and corners with 6 Pu. Through its 6 N, each Pu shares edges with 4 Np, 6 Pu and 2 Nb, and corners with 4 Np and 2 Nb. Through its 6 N, Nb shares edges with 6 Np and 6 Pu, and corners with 6 Pu.", "The formation energy is relative to α-Np, distorted δ-Pu (not its usual form, antiferromagnetic in r²SCAN, unlike the real metal), bcc Nb and N₂ molecules.", "In its magnetic order, a distortion shifts atoms by up to 0.04 Å, which is averaged out in the structure that is given. Before that averaging, Pu1 has 6 N at 2.46 to 2.61 Å."]}, "run_times": {"relaxation_and_ground_state": ["The learned potential PET-OMat, first guess at the structure, which DFT may not use (12 atoms): 9 s on 4 vCPUs (AMD EPYC).", "r²SCAN single point (12 atoms, 4×4×4 k-mesh, spin-polarised): 93 s on 4 vCPUs (Intel Xeon).", "r²SCAN single point, 28 runs (spin-polarised): from 18 s (12 atoms, 192 k-points, light settings) to 9.9 min (24 atoms, 96 k-points, light settings) on 16 vCPUs, summing to 70 min.", "r²SCAN relaxation, 3 runs (spin-polarised): from 7.1 min (12 atoms, 294 k-points, 10 steps) to 47 min (24 atoms, 126 k-points, 8 steps) on 16 vCPUs (Intel Xeon), summing to 78 min.", "r²SCAN single point with band energies (24 atoms, 300 k-points, bands at 220 k-points, spin-polarised): 18 min on 16 vCPUs (Intel Xeon).", "r²SCAN single point with density of states (24 atoms, 75 k-points, 600-point k-mesh for the density of states, spin-polarised): 7.8 min on 16 vCPUs (Intel Xeon).", "r²SCAN+SOC single point with density of states (24 atoms, 75 k-points, 600-point k-mesh for the density of states): 46 min on 16 vCPUs (Intel Xeon).", "Together these used 59 vCPU-hours."]}}